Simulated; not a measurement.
{"film": "Ru", "face": "Ru(0001)", "precursor": "RuCp2", "co_reactants": ["N2O"], "abbreviations": {"CpH": "cyclopentadiene, C5H6", "Cp": "cyclopentadienyl, C5H5"}, "about": "A calculated cycle of thermal atomic layer deposition (ALD), in growth on one face of the film itself, so it says nothing of nucleation on another material. Its values are calculated, and use a measurement only where they say so. The precursor and the process may never have been tried, and volatility wasn't calculated. * marks an adsorbed species, (g) a gas and (s) a solid. Formulas show which atoms are joined, and no multiple bonds.", "caveat": "In rev-vdW-DF2's tests of this slab with Cl, CO and an adatom, a finer k-mesh than the energies' moved an energy of adsorption by up to 0.01 eV (0.5%), a wider cell (where the site was the same) by 0.01 eV (0.6%), and more held layers by 0.07 eV (3.3%), where the percentages are of those energies' mean size.", "series": ["Thermal ALD on Ru(0001) with N2O, in which the metal's precursor changes", "Thermal ALD on Ru(0001) from RuCp2, in which the co-reactant changes", "Thermal ALD from RuCp2 and N2O, in which the film or its face changes"], "conditions": "RuCp2 at 10 Pa for 2 s, then N2O at 100 Pa for 10 s, each followed by 5 s in vacuum.", "method": {"slab": "The slab was cut from the crystal at rev-vdW-DF2's lattice (a = 2.711, c = 4.276 Å), and is 6.4 Å thick, with its lowest 50% of atoms held.", "dft": "Plane-wave PAW DFT in our DFT code. Each adsorbed fragment and each step was calculated alone on a slab about 11 to 14 Å wide. Learned potentials proposed poses and paths, and rev-vdW-DF2 gave the structures and the adsorbates' harmonic vibrations. r²SCAN+rVV10, optB88-vdW and RPBE are single points on those. optB88-vdW is close kin to rev-vdW-DF2, so their agreement shows little. RPBE has no dispersion, and can leave a molecule unbound on those structures, which acts as a false barrier to its landing, so its kinetics means little for bulky precursors.", "network": "The steps were listed by rule: the loss of each ligand, the scissions of small fragments, chosen transfers of H and of ligands, and the ways to volatile products. A step outside that list may be faster. A metal complex or silane that any of our cycles doses is taken only in the pose in which it lands, even where a step makes it on the face. Some have a form that is lower by 0.2 to about 2 eV, so such a step can be far too slow. A larger ligand breaks down only by the one or two routes that a rough search with the learned potential PET-MAD found easiest, and takes H in one order. That choice matters: for one Ru precursor, adding other cycles' carbon fragments cut the growth 7 to 600 times, and the precursor's own deposition thousands of times.", "rates": "Harmonic transition-state theory, on the adsorbates' own modes less a saddle's lowest, with those under 50 cm⁻¹ raised to that, and ideal gases with their full entropy. There's no tunnelling, and equivalent paths count once. Diffusion and a molecule's landing in its adsorbed state are assumed to have no barrier. An atom joins or leaves a solid, with no barrier, as a bare adatom. On a flat face a lone one usually lies well above the solid, so the last ligand may leave more easily at a real step or island. A metal atom can also do so with one of the face's O, as at a kink, and in a further run with one halogen. Either can give etching, which may or may not be real. Where DFT's layers of a compound film's own elements, or of Al or Zn, gather into islands, atoms also pass straight between those and the solids, which can speed etching as well as growth, though a step's values are a lone adatom's. Other atoms first have to leave theirs.", "simulation": "Our own mean-field rate equations, with 15 sites a nm² and nothing fitted to measurements, ran from the clean face for up to 100 cycles. Residues can go on building up for thousands, so even a growth that isn't marked as still changing may later fall, or stop. By-products never return, one with a metal, Si or B but no C or H leaves no faster than its vapour pressure in that functional allows (where it isn't also a reactant, and the calculated solids and 100 Pa of O2 can make it up; RPBE's is often many powers of ten above the others', and can give false etching), and the face keeps its structure. In a cycle, residues stay on top and block the face, and a solid that their chemical potentials favour is only noted. The precursor was also run by itself, on the steps that all its cycles on this face share, and once more with its metal's carbides, nitrides, oxides and phosphides free to grow and one atomic layer of the film within reach. Any carbon of its own can also become graphite, with no barrier, in a third such run, and in no other. In those three its own O, and its N except on a nitride, are crowded as its other fragments are. No other solid has a surface of its own, so the model can miss the growth of an oxide that ends a real window. The cycles ended sooner only where they repeated exactly, or were very slow to integrate. Any others are marked as still changing if their deposit varied by over 5% plus 0.005 atoms a nm² in the last 30, unless they swing. A swing's mean can depend on the time steps. Bare foreign adatoms that are under 1e-20 a site name no solid, unless the face also holds islands of them, or bare carbon chains.", "crowding": "A fragment's binding weakens as in DFT's layers of it, or of one with the same two or more atoms other than H, and steeply beyond the densest, which a small cell can make too sharp for a large ligand. Any other, and NH3, is raised by the layer's spreading pressure times its van der Waals footprint, and if it's volatile by at most its binding. Any attraction in DFT's layers is left out, unless single atoms gather into islands. A gas with a calculated vapour pressure counts as volatile above 1e-4 Pa, a sharp switch that can itself start or stop the growth. Only this cycle's own layers lend their curves, so another cycle on this face may crowd the same fragment differently. A molecule that may lie on top of the layer takes almost no room, so one that evaporates slowly can pile up past a layer. A metal complex's saddle is raised as its reactants are, and any other by the mean of its two sides. There are no hydrogen bonds between unlike species, so NH3 and H2O are hindered too much. In 5678 of our rev-vdW-DF2 calculations of a fragment or a saddle in a layer of another, made after this rule was chosen, the mean rise was 0.52 eV, and 0.80 eV by this rule, whose mean error was 0.50 eV (77% of the rises' mean size). 40% of those layers were of O, CO, Cl or F, and 75% on pure metals. A full layer can jam, since a step's products need their whole size in it, which can give a false lack of growth. Growth can be very sensitive to those sizes: making one residue 7% smaller cut one cycle's a hundredfold, and giving fragments that differ only in H their own sizes, in place of one, moved some onsets by over 200 K, in several functionals alike. The model also assumes that H crowds only H, that bare metal atoms crowd only each other, that a co-reactant's own O, N, halogen, Si, B, Al or Zn species crowd only each other (but for O beside a halide or oxide precursor), and that all the rest crowd each other. In DFT's layers those groups do crowd each other. The assumption stands in for a real layer's defects and for reactions on top of it, so the groups' amounts can add up to more than a real face holds. One further run has a single group. Where a layer was calculated in two cells, and its lone fragment binds more strongly in the wider one than in the narrower, that gain is left out, as is any smaller repulsion."}, "checks_against_measurements": ["This model missed our pass mark against published processes (70% of each outcome right, and temperatures within 50 K, better than guessing their median and 75% in order). So did an earlier version, whose cases guided its changes. It ran at its own doses, on flat faces, and is fitted to no case, but wasn't built blind to any. Growth counted, self-limited or not, at any temperature that the paper tried, unless one foreign solid stayed favoured. The figures are rev-vdW-DF2's. Its new cases are too few for a pass. Of 6 processes that grew the metal, it grew it in 3, but all of those are just old cases with one more dose. In 6 that grew an oxide or a nitride, it grew no metal, but nothing else either. For 7 precursors, its temperatures of decomposition were a mean 219 K from the published ones (42% of the absolute temperature; +162 K with its sign), or 120 K (23%; +40 K) if their carbon can become graphite, against 85 K for guessing their median. Many of the published ones are only upper bounds, and one is disputed. On the old cases, which are no test of the changes, it grew the metal in 19 of the 24 that did (RPBE in 4, and rev-vdW-DF2 in 2 if every adsorbate crowds every other), and wrongly in 3 of the 11 that didn't. It was off by 78 K (16%; +58 K) in 18 lowest reported temperatures of growth, against 47 K for guessing, and by 267 K (50%; +255 K) in 8 of decomposition, or 126 K (24%; +37 K) with graphite, against 86 K. Temperatures outside 50 to 650 °C count as those ends, and without graphite 9 of the 15 precursors didn't decompose below 650 °C. Most of the processes that grew the metal burn the ligands of Ru, Rh or Ir, and none confirms the model's growth from a chloride, or of a silicide or an aluminide.", "Against the tabulated enthalpies of 26 whole reactions of 12 precursors (halides, carbonyls and RuO₄), for each molecule of precursor, the mean absolute error was 1.57 eV (47% of the mean size) in rev-vdW-DF2, 1.59 (47%) in r²SCAN+rVV10, 1.94 (57%) in optB88-vdW and 1.76 (52%) in RPBE. Every one was too far uphill in every method, so the methods' spread doesn't show this error. VASP repeated three of them in all but RPBE, and was a further 0.05 to 0.36 eV uphill (2% to 13% of the error). In rev-vdW-DF2, 93 differences between them of over 0.3 eV (5.1 on average) were 15% off, and 95% had the right sign. So rev-vdW-DF2 missed our pass mark (0.5 eV and 15%). For 3 that burn two precursors' ligands, the mean absolute error was 5.53 eV (8.9% of the mean size) in rev-vdW-DF2, 4.46 (7.1%) in r²SCAN+rVV10, 5.67 (9.1%) in optB88-vdW and 4.88 (7.8%) in RPBE. So rev-vdW-DF2 missed our pass mark (the same).", "Against 15 barriers of small molecules on Ru, Rh, Ir and NiAl, derived from measurements (three are those of functionals that match molecular beams, one of them RPBE), the mean absolute error was 0.41 eV (46% of the mean size) in rev-vdW-DF2, 0.50 (55%) in r²SCAN+rVV10, 0.35 (39%) in optB88-vdW and 0.16 (18%) in RPBE. On average rev-vdW-DF2 put the 7 from the gas 0.56 eV (77%) too low, the 5 splittings on the surface 0.29 eV (31%) too low and the 3 recombinations 0.28 eV (22%) too high. In rev-vdW-DF2, 29 differences between them of over 0.2 eV (0.87 on average) were 58% off, and 86% had the right sign. So rev-vdW-DF2 missed our pass mark (0.2 eV and 25%, with differences under 50% off and 85% right in sign). RPBE met it. Trends between faces are barely tested. No measured case had a halogen, a precursor or a large ligand, or was on Mo or a silicide.", "Against 9 binding energies of H, O and small molecules on Ru, Rh and Ir, derived from measurements, the mean absolute error was 0.33 eV (29% of the mean size) in rev-vdW-DF2, 0.49 (43%) in r²SCAN+rVV10, 0.33 (29%) in optB88-vdW and 0.29 (25%) in RPBE. In rev-vdW-DF2, all of them were too strong. RPBE's error is mostly that of NH₃ and two alkanes, which it binds too weakly or not at all. In rev-vdW-DF2, 7 differences between them of over 0.2 eV (0.61 on average) were 25% off, and 100% had the right sign. So rev-vdW-DF2 missed our pass mark (0.2 eV and 25%, with differences under 50% off and 85% right in sign). Trends between faces are barely tested. No measured case had a halogen, a precursor or a large ligand, or was on Mo or a compound."], "this_network": {"fragments": 89, "steps": {"with a saddle": 149, "with no saddle on their lowest proposed path": 3, "with an estimated top": 3}, "layers": 18}, "how_steps_are_given": "Each functional's list is the reaction energy and the barrier (electronic, in eV), and log10 of the rate constant per second at 200, 300 and 400 °C. All are for the bare face, and count from reactants that lie apart, so crowding changes them. A rate is the constant times each reactant's coverage, and a landing's is for one site at its dose's pressure. The bonds and the prefactor are rev-vdW-DF2's, and the prefactor goes with the electronic barrier at 300 °C. The lists of fastest steps rank only scissions, chosen transfers and desorption, and not additions or most other reverse steps, which may be faster.", "cycle": {"simulation": "rev-vdW-DF2's at 375 °C", "outcome": "self-limited growth", "its last cycle's balance for each Ru atom, to two figures, without traces but with side reactions, which an endless supply of gas can make huge": "RuCp2(g) + 18 N2O(g) → Ru(s) + 7.7 CO2(g) + 0.24 HCN(g) + 2.1 CO(g) + 4.7 H2(g) + 18 N2(g) + 0.24 NO(g) + 0.21 H2O(g)", "route": "One closed route along that cycle's net flows, for one unit of Ru. Others run beside it, so its net reaction needn't be the balance.", "net": {"reaction": "RuCp2(g) + 20 N2O(g) → Ru(s) + 10 CO2(g) + 5 H2(g) + 20 N2(g)", "electronic energy, and free energy at 200, 300 and 400 °C with each gas at 1 bar, in eV": {"rev-vdW-DF2": [-46.15, -57.37, -59.35, -61.39], "r²SCAN+rVV10": [-48.04, -59.25, -61.24, -63.27], "optB88-vdW": [-48.18, -59.4, -61.38, -63.42], "RPBE": [-47.89, -59.11, -61.09, -63.13]}, "agreement": "The functionals agree on the sign at 300 °C, where they differ by up to 2.03 eV, or 3% of its mean size.", "by_other_methods": {"about": "Enthalpy at 298 K, partly from measurement. The gases and the solid's free atoms are in each method, in Gaussians, with rev-vdW-DF2's vibrations. The atoms condense by their elements' measured enthalpies of sublimation (CRC Handbook, 2000), and a compound forms from its elements in rev-vdW-DF2. It has no spin–orbit coupling, whose lowering of a heavy atom would put deposition further downhill. No rate or simulation uses it. Against the tabulated enthalpies of 12 reductions of gaseous halides and oxides by H₂, the mean absolute error was 0.46 eV (20% of the mean size) in ωB97M-V, 0.55 (23%) in ωB97M(2) and 0.35 (15%) in CCSD(T). So ωB97M-V missed our pass mark (0.5 eV and 15%). On the 26 reactions by which the slabs' methods were checked, the mean absolute error was 0.72 eV (21% of the mean size) in ωB97M-V, 0.85 (25%) in ωB97M(2) and 0.32 (9.4%) in CCSD(T). On the 3 that burn ligands, the mean absolute error was 1.68 eV (2.7% of the mean size) in ωB97M-V, 1.68 (2.7%) in ωB97M(2) and 0.32 (2.1%) in CCSD(T) (on the 1 that gave a value). No scored case had Rh or Ir.", "enthalpy_at_25_°C_eV": {"CCSD(T)": -60.77, "ωB97M-V": -60.89, "ωB97M(2)": -59.72}}}, "doses": [{"dose": "RuCp2", "sum": "RuCp2(g) + 4 O* → Ru(s) + 2 CCHCHC* + 2 CO2(g) + 3 H2(g)", "steps": [{"step": "RuCp2(g) → RuCp2*", "rev-vdW-DF2": [-1.12, 0.0, 3.7, 3.7, 3.6], "r²SCAN+rVV10": [-1.43, 0.0, 3.7, 3.7, 3.6], "optB88-vdW": [-1.06, 0.0, 3.7, 3.7, 3.6], "RPBE": [0.53, 0.53, -5.1, -3.9, -3.1]}, {"step": "RuCp2* → Ru(cyclo[CCHCHCHCH])(Cp)* + H*", "rev-vdW-DF2": [-2.46, 0.27, 11.1, 11.3, 11.5], "r²SCAN+rVV10": [-2.57, 0.28, 10.9, 11.2, 11.4], "optB88-vdW": [-2.38, 0.31, 10.6, 11.0, 11.3], "RPBE": [-1.73, 0.23, 11.5, 11.7, 11.9], "bonds_at_the_saddle": "C–H 1.50 Å", "log10_prefactor": 13.7}, {"step": "Ru(cyclo[CCHCHCHCH])(Cp)* → Ru(Cp)* + cyclo[CCHCHCHCH]*", "rev-vdW-DF2": [0.47, 0.79, 4.9, 6.3, 7.4], "r²SCAN+rVV10": [0.43, 0.83, 4.5, 6.0, 7.1], "optB88-vdW": [0.45, 0.77, 5.1, 6.5, 7.5], "RPBE": [0.3, 0.75, 5.3, 6.7, 7.7], "bonds_at_the_saddle": "Ru–C 2.85 Å", "log10_prefactor": 13.3}, {"step": "Ru(Cp)* → Ru(cyclo[CCHCHCHCH])* + H*", "rev-vdW-DF2": [-0.18, 0.96, 3.2, 4.7, 5.8], "r²SCAN+rVV10": [-0.27, 0.98, 3.0, 4.5, 5.6], "optB88-vdW": [0.02, 1.08, 1.9, 3.7, 4.9], "RPBE": [0.57, 1.27, -0.1, 2.0, 3.5], "bonds_at_the_saddle": "C–H 1.51 Å", "log10_prefactor": 13.1}, {"step": "Ru(cyclo[CCHCHCHCH])* → Ru* + cyclo[CCHCHCHCH]*", "rev-vdW-DF2": [0.45, 0.8, 4.8, 6.3, 7.4], "r²SCAN+rVV10": [0.51, 0.89, 3.9, 5.5, 6.7], "optB88-vdW": [0.44, 0.77, 5.2, 6.6, 7.6], "RPBE": [0.42, 0.79, 5.0, 6.5, 7.5], "bonds_at_the_saddle": "Ru–C 2.68 Å", "log10_prefactor": 13.4}, {"step": "cyclo[CCHCHCHCH]* → CHCHCHCHC*", "times": "2", "rev-vdW-DF2": [-0.91, 0.58, 7.0, 8.0, 8.8], "r²SCAN+rVV10": [-1.05, 0.6, 6.8, 7.9, 8.6], "optB88-vdW": [-0.84, 0.62, 6.6, 7.7, 8.5], "RPBE": [-0.83, 0.61, 6.7, 7.8, 8.5], "bonds_at_the_saddle": "C–C 1.95 Å", "log10_prefactor": 13.2}, {"step": "CHCHCHCHC* → CCHCHCHC* + H*", "times": "2", "rev-vdW-DF2": [-0.42, 0.15, 12.3, 12.5, 12.6], "r²SCAN+rVV10": [-0.45, 0.15, 12.4, 12.5, 12.7], "optB88-vdW": [-0.41, 0.17, 12.2, 12.4, 12.5], "RPBE": [-0.42, 0.15, 12.4, 12.5, 12.7], "bonds_at_the_saddle": "C–H 1.54 Å", "log10_prefactor": 13.9}, {"step": "CCHCHCHC* → CCHCCHC* + H*", "times": "2", "rev-vdW-DF2": [0.57, 1.16, 2.6, 4.5, 5.8], "r²SCAN+rVV10": [0.56, 1.18, 2.4, 4.2, 5.6], "optB88-vdW": [0.7, 1.29, 1.2, 3.3, 4.8], "RPBE": [0.69, 1.28, 1.4, 3.4, 4.9], "bonds_at_the_saddle": "C–H 1.55 Å", "log10_prefactor": 14.6}, {"step": "CCHCCHC* → CCHC* + CHC*", "times": "2", "rev-vdW-DF2": [0.12, 1.18, 1.5, 3.7, 5.2], "r²SCAN+rVV10": [0.03, 1.19, 1.4, 3.6, 5.1], "optB88-vdW": [0.18, 1.19, 1.4, 3.5, 5.0], "RPBE": [0.13, 1.2, 1.3, 3.5, 5.0], "bonds_at_the_saddle": "C–C 2.12 Å", "log10_prefactor": 14.0}, {"step": "CHC* → C2* + H*", "times": "2", "rev-vdW-DF2": [0.48, 1.31, 0.7, 2.9, 4.5], "r²SCAN+rVV10": [0.42, 1.31, 0.7, 2.9, 4.5], "optB88-vdW": [0.52, 1.35, 0.3, 2.6, 4.2], "RPBE": [0.55, 1.37, 0.0, 2.4, 4.0], "bonds_at_the_saddle": "C–H 1.60 Å", "log10_prefactor": 14.4}, {"step": "CCHC* + H* → CHCHC*", "times": "2", "rev-vdW-DF2": [-0.09, 0.56, 7.3, 8.3, 9.1], "r²SCAN+rVV10": [-0.06, 0.6, 6.9, 8.0, 8.8], "optB88-vdW": [-0.17, 0.56, 7.3, 8.4, 9.1], "RPBE": [-0.14, 0.56, 7.3, 8.4, 9.1], "bonds_at_the_saddle": "C–H 1.67 Å", "log10_prefactor": 13.3}, {"step": "C2* + O* → CCO*", "times": "2", "rev-vdW-DF2": [0.15, 2.1, -9.1, -5.2, -2.5], "r²SCAN+rVV10": [0.38, 2.34, -11.6, -7.3, -4.2], "optB88-vdW": [0.06, 2.11, -9.2, -5.3, -2.5], "RPBE": [-0.3, 2.02, -8.3, -4.5, -1.9], "bonds_at_the_saddle": "C–O 1.78 Å", "log10_prefactor": 13.3}, {"step": "CCO* → CO* + C*", "times": "2", "rev-vdW-DF2": [-0.63, 0.38, 9.0, 9.6, 10.0], "r²SCAN+rVV10": [-0.81, 0.31, 9.7, 10.2, 10.6], "optB88-vdW": [-0.62, 0.43, 8.4, 9.2, 9.7], "RPBE": [-0.59, 0.44, 8.4, 9.1, 9.6], "bonds_at_the_saddle": "C–C 1.76 Å", "log10_prefactor": 13.0}, {"step": "CHCHC* + C* → CCHCHC*", "times": "2", "rev-vdW-DF2": [-0.28, 1.02, 2.0, 3.9, 5.3], "r²SCAN+rVV10": [-0.14, 1.16, 0.5, 2.7, 4.2], "optB88-vdW": [-0.3, 1.04, 1.8, 3.8, 5.1], "RPBE": [-0.34, 1.01, 2.1, 4.0, 5.4], "bonds_at_the_saddle": "C–C 2.00 Å", "log10_prefactor": 12.9}, {"step": "CO* + O* → CO2*", "times": "2", "rev-vdW-DF2": [1.39, 1.67, -4.9, -1.8, 0.4], "r²SCAN+rVV10": [1.45, 1.85, -6.7, -3.3, -0.9], "optB88-vdW": [1.46, 1.68, -5.0, -1.9, 0.3], "RPBE": [1.5, 1.68, -4.9, -1.8, 0.3], "bonds_at_the_saddle": "O–C 1.69 Å", "log10_prefactor": 12.9}, {"step": "CO2* → CO2(g)", "times": "2", "rev-vdW-DF2": [0.5, 0.5, 10.9, 11.8, 12.4], "r²SCAN+rVV10": [0.74, 0.74, 8.3, 9.7, 10.6], "optB88-vdW": [0.45, 0.45, 11.4, 12.2, 12.8], "RPBE": [-0.37, 0.0, 13.0, 13.1, 13.1], "log10_prefactor": 16.2}, {"step": "2 H* → H2*, with no saddle by assumption", "times": "3", "note": "Many starts of H2* fell apart as they relaxed on the learned potential PET-MAD, so the simulation lets it split and rejoin with no saddle, beside any path that has one. DFT didn't test that.", "reaction_energy_eV": {"rev-vdW-DF2": 0.71, "r²SCAN+rVV10": 0.77, "optB88-vdW": 0.67, "RPBE": 0.66}}, {"step": "H2* → H2(g)", "times": "3", "rev-vdW-DF2": [0.52, 0.52, 9.1, 9.9, 10.5], "r²SCAN+rVV10": [0.69, 0.69, 7.3, 8.5, 9.3], "optB88-vdW": [0.44, 0.44, 9.9, 10.6, 11.1], "RPBE": [0.28, 0.28, 11.6, 12.0, 12.3], "log10_prefactor": 14.5}, {"step": "Ru* → Ru(s)", "reaction_energy_eV": {"rev-vdW-DF2": -1.34, "r²SCAN+rVV10": -1.37, "optB88-vdW": -1.26, "RPBE": -1.24}}]}, {"dose": "N2O", "sum": "2 CCHCHC* + 20 N2O(g) → 8 CO2(g) + 2 H2(g) + 20 N2(g) + 4 O*", "steps": [{"step": "CCHCHC* → CHCHC* + C*", "times": "2", "rev-vdW-DF2": [0.28, 1.3, -0.4, 1.9, 3.6], "r²SCAN+rVV10": [0.14, 1.3, -0.4, 2.0, 3.6], "optB88-vdW": [0.3, 1.33, -0.7, 1.7, 3.4], "RPBE": [0.34, 1.35, -1.0, 1.5, 3.2], "bonds_at_the_saddle": "C–C 2.00 Å", "log10_prefactor": 13.4}, {"step": "N2O(g) → N2O*", "times": "20", "rev-vdW-DF2": [-1.25, 0.0, 5.1, 5.0, 5.0], "r²SCAN+rVV10": [-1.47, 0.0, 5.1, 5.0, 5.0], "optB88-vdW": [-1.22, 0.0, 5.1, 5.0, 5.0], "RPBE": [-0.2, 0.0, 3.6, 3.3, 3.1]}, {"step": "CHCHC* → CCHC* + H*", "times": "2", "rev-vdW-DF2": [0.09, 0.65, 7.6, 8.6, 9.3], "r²SCAN+rVV10": [0.06, 0.66, 7.5, 8.5, 9.2], "optB88-vdW": [0.17, 0.73, 6.7, 7.9, 8.7], "RPBE": [0.14, 0.7, 7.0, 8.1, 8.9], "bonds_at_the_saddle": "C–H 1.67 Å", "log10_prefactor": 14.3}, {"step": "CCHC* → CHC* + C*", "times": "2", "rev-vdW-DF2": [-0.33, 0.91, 4.3, 5.9, 7.1], "r²SCAN+rVV10": [-0.47, 0.86, 4.7, 6.3, 7.4], "optB88-vdW": [-0.3, 0.95, 3.9, 5.6, 6.8], "RPBE": [-0.27, 0.96, 3.7, 5.5, 6.7], "bonds_at_the_saddle": "C–C 1.90 Å", "log10_prefactor": 13.9}, {"step": "N2O* → N2* + O*", "times": "20", "rev-vdW-DF2": [-2.83, 0.04, 12.1, 12.2, 12.2], "r²SCAN+rVV10": [-2.99, 0.02, 12.3, 12.3, 12.4], "optB88-vdW": [-2.95, 0.04, 12.1, 12.2, 12.2], "RPBE": [-3.04, 0.08, 11.7, 11.9, 12.0], "bonds_at_the_saddle": "N–O 1.43 Å", "log10_prefactor": 12.6}, {"step": "CHC* → CH* + C*", "times": "2", "rev-vdW-DF2": [-0.3, 1.04, 2.1, 3.9, 5.3], "r²SCAN+rVV10": [-0.41, 1.07, 1.8, 3.7, 5.1], "optB88-vdW": [-0.32, 1.03, 2.2, 4.0, 5.4], "RPBE": [-0.26, 1.05, 2.0, 3.9, 5.2], "bonds_at_the_saddle": "C–C 2.12 Å", "log10_prefactor": 13.1}, {"step": "N2* → N2(g)", "times": "20", "rev-vdW-DF2": [0.74, 0.74, 8.0, 9.2, 10.1], "r²SCAN+rVV10": [0.84, 0.84, 7.0, 8.4, 9.3], "optB88-vdW": [0.73, 0.73, 8.1, 9.3, 10.2], "RPBE": [0.31, 0.31, 12.6, 13.0, 13.1], "log10_prefactor": 15.8}, {"step": "CH* → C* + H*", "times": "2", "rev-vdW-DF2": [0.05, 0.84, 5.2, 6.6, 7.6], "r²SCAN+rVV10": [-0.04, 0.82, 5.4, 6.8, 7.8], "optB88-vdW": [0.11, 0.9, 4.6, 6.1, 7.2], "RPBE": [0.12, 0.9, 4.7, 6.2, 7.2], "bonds_at_the_saddle": "C–H 1.62 Å", "log10_prefactor": 14.1}, {"step": "C* + O* → CO*", "times": "8", "rev-vdW-DF2": [0.25, 2.28, -10.4, -6.1, -3.2], "r²SCAN+rVV10": [0.44, 2.51, -12.7, -8.1, -4.8], "optB88-vdW": [0.18, 2.3, -10.6, -6.3, -3.3], "RPBE": [-0.21, 2.21, -9.6, -5.5, -2.6], "bonds_at_the_saddle": "C–O 1.77 Å", "log10_prefactor": 13.9}, {"step": "CO* + O* → CO2*", "times": "8", "values": "as above"}, {"step": "CO2* → CO2(g)", "times": "8", "values": "as above"}, {"step": "2 H* → H2*, with no saddle by assumption", "times": "2", "values": "as above"}, {"step": "H2* → H2(g)", "times": "2", "values": "as above"}]}]}, "competing_reactions": {"fastest_steps_of_each_reactant_and_ligand": {"RuCp2*": [{"step": "RuCp2* → Ru(cyclo[CCHCHCHCH])(Cp)* + H*", "values": "as above"}, {"step": "RuCp2* → RuCp2(g)", "rev-vdW-DF2": [1.12, 1.12, 4.2, 6.2, 7.6], "r²SCAN+rVV10": [1.43, 1.43, 0.9, 3.4, 5.2], "optB88-vdW": [1.06, 1.06, 4.8, 6.7, 8.0], "RPBE": [-0.53, 0.0, 13.0, 13.1, 13.1], "log10_prefactor": 16.0}, {"step": "RuCp2* + O* → Ru(cyclo[CCHCHCHCH])(Cp)* + OH*", "rev-vdW-DF2": [-1.73, 0.83, 4.5, 5.9, 6.9], "r²SCAN+rVV10": [-1.76, 0.93, 3.4, 5.0, 6.1], "optB88-vdW": [-1.68, 0.83, 4.5, 5.9, 6.9], "RPBE": [-1.06, 0.81, 4.8, 6.1, 7.1], "bonds_at_the_saddle": "C–H 1.68 Å, H–O 1.97 Å", "log10_prefactor": 13.2}], "N2O*": [{"step": "N2O* → NO* + N*", "rev-vdW-DF2": [-2.16, 0.07, 12.2, 12.3, 12.4], "r²SCAN+rVV10": [-2.24, 0.1, 11.9, 12.1, 12.2], "optB88-vdW": [-2.15, 0.07, 12.2, 12.4, 12.4], "RPBE": [-2.19, 0.05, 12.4, 12.5, 12.5], "bonds_at_the_saddle": "N–N 1.62 Å", "log10_prefactor": 12.9}, {"step": "N2O* → N2* + O*", "values": "as above"}, {"step": "N2O* → N2O(g)", "rev-vdW-DF2": [1.25, 1.25, 3.3, 5.6, 7.2], "r²SCAN+rVV10": [1.47, 1.47, 1.0, 3.7, 5.6], "optB88-vdW": [1.22, 1.22, 3.7, 5.9, 7.5], "RPBE": [0.2, 0.2, 13.0, 13.1, 13.1], "log10_prefactor": 16.6}], "(Cp)*": [{"step": "(Cp)* → cyclo[CCHCHCHCH]* + H*", "rev-vdW-DF2": [0.32, 0.89, 5.0, 6.4, 7.5], "r²SCAN+rVV10": [0.28, 0.9, 4.9, 6.4, 7.4], "optB88-vdW": [0.4, 0.95, 4.3, 5.9, 7.0], "RPBE": [0.4, 0.95, 4.3, 5.9, 7.0], "bonds_at_the_saddle": "C–H 1.68 Å", "log10_prefactor": 14.2}, {"step": "(Cp)* → CHCHCHCHCH*", "rev-vdW-DF2": [-0.11, 0.89, 3.7, 5.2, 6.3], "r²SCAN+rVV10": [-0.25, 0.92, 3.3, 4.9, 6.1], "optB88-vdW": [0.02, 0.95, 3.0, 4.7, 5.9], "RPBE": [0.03, 0.96, 3.0, 4.6, 5.8], "bonds_at_the_saddle": "C–C 1.97 Å", "log10_prefactor": 13.0}, {"step": "(Cp)* + O* → cyclo[CCHCHCHCH]* + OH*", "rev-vdW-DF2": [1.05, 1.76, -4.4, -1.4, 0.8], "r²SCAN+rVV10": [1.09, 1.85, -5.4, -2.2, 0.1], "optB88-vdW": [1.09, 1.83, -5.1, -2.0, 0.3], "RPBE": [1.06, 1.82, -5.1, -1.9, 0.3], "bonds_at_the_saddle": "C–H 1.55 Å, H–O 1.18 Å", "log10_prefactor": 14.1}]}, "the_precursor_alone": {"about": "One dose and purge of the precursor on the clean face at 400 °C, in rev-vdW-DF2's simulation.", "gases_given_off_less_taken_up_per_nm2": {"H2(g)": 3.9, "RuCp2(g)": -2.0}, "left_on_each_nm2": {"CCHCHCHC*": 3.9}, "one_of_its_routes": "RuCp2(g) → Ru(s) + 2 CCHCHCHC* + 2 H2(g)", "steps": [{"step": "RuCp2(g) → RuCp2*", "values": "as above"}, {"step": "RuCp2* → Ru(cyclo[CCHCHCHCH])(Cp)* + H*", "values": "as above"}, {"step": "Ru(cyclo[CCHCHCHCH])(Cp)* → Ru(Cp)* + cyclo[CCHCHCHCH]*", "values": "as above"}, {"step": "Ru(Cp)* → Ru(cyclo[CCHCHCHCH])* + H*", "values": "as above"}, {"step": "Ru(cyclo[CCHCHCHCH])* → Ru* + cyclo[CCHCHCHCH]*", "values": "as above"}, {"step": "cyclo[CCHCHCHCH]* → CHCHCHCHC*", "times": "2", "values": "as above"}, {"step": "CHCHCHCHC* → CCHCHCHC* + H*", "times": "2", "values": "as above"}, {"step": "2 H* → H2*, with no saddle by assumption", "times": "2", "values": "as above"}, {"step": "H2* → H2(g)", "times": "2", "values": "as above"}, {"step": "Ru* → Ru(s)", "values": "as above"}]}, "by_thermodynamics": {"about": "Each reactant's most favourable overall reaction by itself or with the film, whatever its rate, among the calculated solids and this network's gases, by rev-vdW-DF2's free energy at 300 °C.", "RuCp2": {"reaction": "RuCp2(g) → Ru(s) + 15/2 C(s) + 5/2 CH4(g)", "electronic energy, and free energy at 200, 300 and 400 °C with each gas at 1 bar, in eV": {"rev-vdW-DF2": [-4.56, -5.42, -5.58, -5.74], "r²SCAN+rVV10": [-4.64, -5.5, -5.66, -5.82], "optB88-vdW": [-4.73, -5.59, -5.76, -5.91], "RPBE": [-3.37, -4.23, -4.39, -4.54]}, "agreement": "The functionals agree on the sign at 300 °C, where they differ by up to 1.37 eV, or 26% of its mean size."}, "N2O": {"reaction": "1/2 Ru(s) + N2O(g) → 1/2 RuO2(s) + N2(g)", "electronic energy, and free energy at 200, 300 and 400 °C with each gas at 1 bar, in eV": {"rev-vdW-DF2": [-2.04, -1.99, -1.97, -1.95], "r²SCAN+rVV10": [-2.28, -2.23, -2.21, -2.2], "optB88-vdW": [-2.26, -2.21, -2.19, -2.17], "RPBE": [-1.65, -1.6, -1.58, -1.56]}, "agreement": "The functionals agree on the sign at 300 °C, where they differ by up to 0.63 eV, or 32% of its mean size."}}, "decomposition_in_the_gas": {"method": "Single points in Gaussian bases in our DFT code, on PBE0-D3(BJ) structures, for the single steps that a search with the learned potential OrbMol-v2 found likeliest. Saddles have transition-state theory's rates, and bonds that break without one a ceiling, from rejoining at every collision. The rates are for 10 Pa of the vapour in 100 Pa of N2, and are forward ones alone, so less is lost where the products rejoin. Surfaces, chains and routes of several steps aren't counted, and can be far faster. Against 5 measured rates of silanes' and aluminium alkyls' eliminations at high pressure, the rates were off by a mean factor of 18.1 in ωB97M-V, 19.8 in PBE0-D3(BJ) and 86.0 in r²SCAN-D4. As free-energy barriers, in ωB97M-V, 8 differences between them of over 0.2 eV (0.68 on average) were 29% off, and 100% had the right sign. So ωB97M-V missed our pass mark (tenfold, with differences under 50% off and 85% right in sign). No transition metal's rate was checked, nor the slowing at low pressure. These rates aren't in the simulation.", "RuCp2": {"fastest_at_400_°C": "RuCp2 → Ru(cyclo[CCHCHCHCH])Cp + H", "log10 of a ceiling on the calculated channels' forward rate per second at 200, 300 and 400 °C": {"ωB97M-V": [-35.8, -26.4, -19.7], "PBE0-D3(BJ)": [-33.4, -24.4, -18.0], "r²SCAN-D4": [-32.1, -23.3, -17.1], "ωB97M(2)": [-35.1, -25.8, -19.2], "CCSD(T)": [-34.8, -25.5, -19.0]}}, "N2O": {"fastest_at_400_°C": "N2O → N2 + O", "doubts": ["Some of these results are doubtful; see the notes after them."], "log10 of a ceiling on the calculated channels' forward rate per second at 200, 300 and 400 °C": {"ωB97M-V": [-8.2, -5.2, -3.2], "PBE0-D3(BJ)": [-12.3, -8.5, -5.9], "r²SCAN-D4": [-14.2, -10.2, -7.3], "ωB97M(2)": [-8.5, -5.5, -3.4], "CCSD(T)": [-7.4, -4.6, -2.6]}, "notes_on_the_results": {"doubts": ["The fastest channel, N2O → N2 + O, needs a change of spin, so its real rate may be lower by many powers of ten."]}}}}, "simulated_growth": {"about": "Simulated every 25 °C. Growth is the metal's atoms a nm² in the last cycle, and counts from 0.15. It's unlimited, as in chemical vapour deposition, if it's over 30 or if a dose of the precursor by itself still deposits over a quarter as much after 200 to 1,900 s of it, on the shared steps, which lack any traps or routes that this cycle's add. That deposit may then still be changing, by tenfold or more. What one reactant deposits otherwise is named at about that share, and etching is a net loss of the metal. Such rates assume an endless supply of gas. Self-limited growth needn't be saturated, since the cycle may clear the residues that stop a reactant by itself. A window is where growth is self-limited, the metal's share of the deposit is within 9 at.% of the film's, the precursor doesn't go on depositing with its residues, and no foreign solid is named. One is named only if it's favoured at the end of every dose (in unlimited growth, of the precursor's), among the elements and the incomplete set of compounds, nearly all binary, that were calculated. The face also has to hold over one atom a nm² of each of its foreign elements, even if only in whole ligands, so a solid may be favoured within a window too. Of several, the one that gains most for each of its atoms is named, though another may be more stable. Where the cycles swing, and no solid passes that test in all of them, one that passes it in over half of them is named. All four functionals put every checked deposition from a halide, a carbonyl or RuO4 too far uphill, by about half of its enthalpy's mean size, so a lack of growth, or etching, may be false even where they agree.", "doubt": "The precursor's carbon has no sink in the model's main runs, so any that stays shuts the face, and limits the growth by assumption. A lack of deposition by the precursor alone, or a window's upper end, is therefore no sign that it's stable. In the other limit, if its carbon can also become graphite with no barrier, which may be too easy, the precursor alone first goes on depositing at 375 °C in rev-vdW-DF2. Only bare C atoms and chains become graphite, so any other fragments can jam the face, and delay that by over 100 K. At 275 to 325 °C in rev-vdW-DF2; 300 to 350 °C in r²SCAN+rVV10; 300 to 325 °C in optB88-vdW the cycles don't settle, but swing, and their mean is given. Such swings need the model's uniform layer, and may not be real. Whether rev-vdW-DF2 has a window rests on which adsorbates are assumed to crowd each other.", "rev-vdW-DF2": {"outcomes": {"50 to 275 °C": "no growth of Ru, with solid C favoured", "300 °C": "self-limited growth, with solid C favoured", "325 to 600 °C": "self-limited growth", "625 to 650 °C": "etching"}, "°C": [100, 150, 200, 250, 300, 350, 400], "Ru in a cycle": [0, 0, 0, 0, 0.19, 1.9, 2.1], "Ru from the precursor alone, with no sink for its carbon": [0, 0, 0, 0, 0, 0, 0], "Ru from the precursor alone, if its residues can form solids, and its carbon graphite, with no barrier": [0, 0, 0, 0, 0, 0, 2.0], "where_the_layer_swings_from_cycle_to_cycle_so_that_the_last_ones'_mean_is_given": "275 to 325 °C", "C left in broken ligands by its first dose": [9.9, 20, 20, 20, 20, 20, 20], "at_275_°C_where_the_cycles_give_no_growth": {"left_on_each_nm2": {"O*": 13, "CCHCHC*": 3.9, "CCHC*": 0.15, "CCHCCHC*": 0.14}}}, "r²SCAN+rVV10": {"outcomes": {"50 °C": "no growth of Ru, with solid RuO2 favoured", "75 to 300 °C": "no growth of Ru, with solid C favoured", "375 to 650 °C": "self-limited growth"}, "°C": [100, 150, 200, 250, 300, 350, 400], "Ru in a cycle": [0, 0, 0, 0, 0.044, 0.95, 2.0], "Ru from the precursor alone, with no sink for its carbon": [0.0052, 0, 0, 0, 0, 0, 0], "Ru from the precursor alone, if its residues can form solids, and its carbon graphite, with no barrier": [0.0052, 0, 0, 0, 0, 0, 0.84], "where_the_layer_swings_from_cycle_to_cycle_so_that_the_last_ones'_mean_is_given": "300 to 350 °C", "C left in broken ligands by its first dose": [9.8, 19, 20, 20, 20, 20, 20], "at_300_°C_where_the_cycles_give_no_growth": {"left_on_each_nm2": {"O*": 14, "CCHCHC*": 4.0, "CCHC*": 0.13, "C*": 0.11}}}, "optB88-vdW": {"outcomes": {"50 to 300 °C": "no growth of Ru, with solid C favoured", "325 °C": "self-limited growth, with solid C favoured", "350 to 600 °C": "self-limited growth", "625 to 650 °C": "etching"}, "°C": [100, 150, 200, 250, 300, 350, 400], "Ru in a cycle": [0, 0, 0, 0, 0.12, 1.9, 2.0], "Ru from the precursor alone, with no sink for its carbon": [0.016, 0, 0, 0, 0, 0, 0], "Ru from the precursor alone, if its residues can form solids, and its carbon graphite, with no barrier": [0.016, 0, 0, 0, 0, 0.18, 2.0], "where_the_layer_swings_from_cycle_to_cycle_so_that_the_last_ones'_mean_is_given": "300 to 325 °C", "C left in broken ligands by its first dose": [9.4, 15, 20, 20, 20, 20, 20], "at_300_°C_where_the_cycles_give_no_growth": {"left_on_each_nm2": {"O*": 12, "CCHCHC*": 3.2, "C*": 0.29, "CCHCHCHC*": 0.28}}}, "RPBE": {"outcomes": {"50 to 525 °C": "no growth of Ru", "550 to 650 °C": "etching"}, "°C": [100, 150, 200, 250, 300, 350, 400], "Ru in a cycle": [0, 0, 0, 0, 0, 0, -0.0079], "Ru from the precursor alone, with no sink for its carbon": [0, 0, 0, 0, 0, 0, 0], "Ru from the precursor alone, if its residues can form solids, and its carbon graphite, with no barrier": [0, 0, 0, 0, 0, 0, 0], "C left in broken ligands by its first dose": [0, 0, 0, 0, 0, 0, 0.011], "at_400_°C_where_the_cycles_give_no_growth": {"left_on_each_nm2": {"O*": 8.9}}}, "rev-vdW-DF2, if every adsorbate crowds every other": {"50 °C": "no growth of Ru", "75 to 375 °C": "no growth of Ru, with solid C favoured", "400 °C": "no growth of Ru, with solid RuO2 favoured", "425 °C": "no growth of Ru, with solid C favoured", "450 °C": "self-limited growth, with solid C favoured", "475 °C": "no growth of Ru, with solid RuO2 favoured", "500 °C": "etching, with solid RuO2 favoured", "525 to 650 °C": "etching"}}, "one_simulated_cycle": {"about": "Cycle 5 of rev-vdW-DF2's simulation at 375 °C, on each nm². Only the largest amounts are given.", "doses": [{"dose": "RuCp2", "gases_given_off_less_taken_up": {"H2(g)": 6.2, "CO(g)": 3.9, "CO2(g)": 2.0, "RuCp2(g)": -2.0, "HCN(g)": 0.46, "H2O(g)": 0.34}, "left_after_its_purge": {"O*": 5.4, "CCHCHC*": 2.8, "C*": 1.1, "CCHC*": 0.41}}, {"dose": "N2O", "gases_given_off_less_taken_up": {"N2O(g)": -35, "N2(g)": 35, "CO2(g)": 13, "H2(g)": 3.0, "NO(g)": 0.47, "CO(g)": 0.27, "H2O(g)": 0.061}, "left_after_its_purge": {"O*": 14, "CN*": 0.46}}]}, "simulated_window_up_to_400_°C": {"rev-vdW-DF2": "325 to 400 °C", "r²SCAN+rVV10": "375 to 400 °C", "optB88-vdW": "350 to 400 °C", "RPBE": "none", "agreement": "The functionals disagree on whether there is one.", "rev-vdW-DF2, if every adsorbate crowds every other": "none", "what the precursor's own deposition leaves of each window if its carbon can also become graphite with no barrier": {"rev-vdW-DF2": "325 to 350 °C", "r²SCAN+rVV10": "375 °C", "optB88-vdW": "350 °C"}, "caveat": "Within rev-vdW-DF2's window, a long dose of the precursor by itself favours solid C. It might go on decomposing on that solid, which the model can't show, so a real window may end far lower.", "solids_within_a_cycle": "At 375 °C rev-vdW-DF2 favours solid C after RuCp2, by 0.77 eV an atom; and RuO2 after N2O, by 0.05 eV an atom. The model keeps such atoms on top, for another dose to remove, so a real film may be less pure, or that solid.", "self-limited growth, without the window's other conditions": {"rev-vdW-DF2": "300 to 400 °C", "r²SCAN+rVV10": "325 to 400 °C", "optB88-vdW": "325 to 400 °C", "RPBE": "none"}}}